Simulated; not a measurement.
{"material": "amorphous Co₇₃Ta₁₇Cu₁₀", "nominal_atomic_percent": {"Co": 73.0, "Cu": 10.0, "Ta": 17.0}, "how_its_cells_were_made": "The learned potential PET-OMat-S 1.0 cooled 4 melts of about 100 atoms (starting temperature 1900 to 2100 K) at 15 to 16 K/ps, with its pressure corrected to DFT's, to 45% of their starting temperature, and then to 300 K in a few ps. VASP, in r²SCAN at one k-point, with collinear spin from a ferromagnetic start, then relaxed each glass's atoms and volume at 0 K. So fast a quench leaves more disorder than a real glass has, and the composition may really crystallise or unmix.", "cell": "Number 4 of 4. One cell's values scatter about the glass's.", "atoms_in_the_cell": {"Co": 73, "Cu": 10, "Ta": 17}, "structure": {"method": "A learned potential's quench, relaxed in r²SCAN by VASP.", "cubic_cell_side_angstrom": 10.67, "positions_angstrom": {"Co": [[9.87, 5.91, 7.36], [6.73, 5.42, 10.12], [8.67, 8.11, 8.18], [3.89, 10.49, 8.13], [2.95, 2.68, 0.45], [7.46, 6.0, 7.67], [6.67, 7.65, 9.26], [6.77, 1.87, 2.53], [8.45, 4.08, 8.48], [2.59, 1.26, 3.74], [2.38, 7.52, 3.73], [6.61, 9.7, 7.93], [2.91, 8.5, 9.71], [4.51, 2.19, 2.58], [9.39, 8.32, 0.28], [4.48, 7.79, 5.37], [10.57, 6.0, 0.6], [5.12, 1.66, 0.43], [0.09, 0.77, 7.03], [5.32, 7.8, 3.27], [0.03, 8.6, 6.95], [0.18, 4.8, 9.37], [3.37, 0.29, 1.64], [8.87, 6.21, 9.6], [6.67, 0.88, 6.47], [5.26, 0.9, 4.42], [1.11, 1.21, 1.55], [2.16, 3.71, 9.12], [8.47, 3.15, 3.86], [6.51, 2.78, 5.07], [7.77, 9.8, 9.91], [7.53, 7.65, 3.1], [4.18, 2.2, 8.95], [0.81, 3.67, 0.86], [8.29, 6.33, 1.19], [9.63, 0.33, 0.26], [1.23, 5.54, 2.65], [9.04, 9.25, 4.16], [8.86, 2.17, 6.07], [1.83, 9.78, 2.83], [6.6, 9.41, 4.62], [2.92, 6.2, 8.6], [5.17, 5.99, 7.69], [8.14, 4.47, 6.0], [0.87, 6.77, 5.56], [5.99, 4.06, 3.22], [2.09, 4.82, 4.65], [6.1, 1.06, 8.82], [7.85, 0.83, 4.3], [9.22, 3.2, 10.5], [7.47, 3.91, 1.43], [4.71, 6.81, 10.26], [0.54, 2.99, 3.28], [10.42, 9.7, 2.09], [5.54, 10.38, 2.17], [4.91, 9.87, 6.22], [4.34, 1.63, 6.51], [2.88, 0.5, 10.12], [2.64, 3.49, 2.61], [6.61, 3.15, 9.96], [7.44, 1.26, 0.39], [1.08, 9.81, 0.1], [3.32, 6.07, 6.04], [1.54, 10.02, 8.33], [6.5, 7.86, 6.58], [2.26, 1.69, 7.81], [6.53, 8.2, 0.96], [6.05, 6.04, 1.77], [1.26, 7.8, 1.24], [4.91, 4.11, 1.04], [7.92, 5.45, 3.56], [4.62, 8.2, 8.1], [10.0, 9.94, 8.92]], "Cu": [[9.3, 1.93, 2.0], [3.63, 3.94, 7.12], [4.11, 3.37, 4.75], [10.52, 3.19, 7.55], [1.39, 4.98, 7.11], [3.94, 9.66, 3.89], [0.61, 8.96, 4.7], [9.67, 4.51, 2.2], [4.5, 4.48, 9.42], [2.44, 8.12, 7.04]], "Ta": [[2.53, 5.56, 0.4], [1.59, 2.6, 5.63], [0.59, 7.48, 9.2], [8.66, 7.18, 5.52], [3.97, 5.6, 3.13], [5.97, 5.55, 5.29], [5.2, 9.85, 10.28], [0.6, 1.71, 9.72], [8.69, 10.09, 6.39], [10.25, 4.74, 4.87], [6.25, 3.4, 7.48], [8.53, 1.47, 8.58], [2.35, 10.51, 5.86], [3.72, 8.25, 1.5], [10.11, 7.25, 2.97], [7.98, 10.03, 2.1], [10.49, 0.73, 4.1]]}}, "density": {"method": "The volume that VASP's r²SCAN gave after the learned potential's quench.", "known_error": "Against 31 measured amorphous metals it was 3% high on average, and its root-mean-square error in a change was 9%.", "g_per_cm3": 11.0}}